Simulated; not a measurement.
{"formula": "Ba2Sn3Ge2", "space_group": "C2/m", "property": "relaxed structure and formation energy", "method": {"name": "r²SCAN", "program": "dft", "known_error": "On alloys and other crystals with few anions or none in our tests, it missed measured formation enthalpies by 0.05 eV per atom and volumes by 1.5% on average. Its competing phases and elements may have used any of our builds. Put on one zero, their energies agreed within 0.13 meV per atom in nine of ten, but about one magnetic run in fifty ended in another state."}, "notes": ["A learned potential took the relaxation's first steps, and DFT finished it. No distortion of lower symmetry was looked for, except any that an order of spins or orbitals brings, so the crystal may be unstable against one.", "The values with spin–orbit coupling rest on a further run, with no atom moved. All the others leave it out.", "The hull is built from a list of measured and predicted phases of these elements, in the same method. Most of those were relaxed by a learned potential and then loosely by DFT, which in a few left the potential's cell as it was.", "The states at the Fermi level are averaged over about 0.1 eV.", "A label such as Sn1 counts that element's sites, in the structure's order.", "The formation energy is relative to bcc Ba, grey Sn and diamond Ge.", "Our list of phases has no other structure of this formula, so none was compared.", "r²SCAN puts grey tin, the reference for Sn, about 0.1 eV per atom too far below white tin, the metal (against the real difference in Mehl et al., arXiv:2010.07168). So a metal's formation energy can be about 0.1 eV too high for each Sn atom, as our fit to measured intermetallics also finds, with a wide scatter. That changes its energy above the hull only where elemental Sn is a competing phase."], "values": {"formation_energy_eV_per_atom": -0.501, "energy_above_hull_meV_per_atom": 82, "cohesive_energy_eV_per_atom": 3.59, "band_gap_eV": 0.0, "states_at_fermi_level_per_eV_per_atom": 0.3, "unenhanced_sommerfeld_coefficient_mJ_per_K2_per_mol_of_atoms": 0.71, "density_g_per_cm3": 5.83, "volume_Å3_per_atom": 31.58, "magnetic_order": "none", "formation_energy_with_spin_orbit_eV_per_atom": -0.501, "band_gap_with_spin_orbit_eV": 0.0, "states_at_fermi_level_with_spin_orbit_per_eV_per_atom": 0.3, "dimensions_of_bonding": 3, "is_polar": false, "nearest_neighbours_Å": {"Ge–Ge": 2.47, "Sn–Ge": 2.75, "Ba–Ge": 3.47}, "neighbours": {"Ba": "5 Ge (2 at 3.47, 2 at 3.74 and 1 at 3.83 Å) and 7 Sn at 3.63 to 3.93 Å", "Sn1": "2 Ge at 3.16 Å, 4 Sn at 3.24 Å and 4 Ba at 3.63 Å", "Sn2": "2 Ge at 2.75 Å (106° apart), 2 Sn at 3.24 Å and 5 Ba at 3.65 to 3.93 Å", "Ge": "1 Ge at 2.47 Å, 3 Sn (2 at 2.75 and 1 at 3.16 Å) and 5 Ba (2 at 3.47, 2 at 3.74 and 1 at 3.83 Å)"}, "lowest_mixture_of_other_formulas": [{"formula": "BaSn2", "space_group": "P-3m1", "share_of_atoms": 0.643, "formation_energy_eV_per_atom": -0.696, "structure_is_from": "the Materials Project"}, {"formula": "BaGe2", "space_group": "Pnma", "share_of_atoms": 0.214, "formation_energy_eV_per_atom": -0.631, "structure_is_from": "the Materials Project"}, {"formula": "Ge", "share_of_atoms": 0.143}], "energy_above_that_mixture_meV_per_atom": 82}, "structure": {"cell": {"a": 13.223, "b": 4.383, "c": 7.63, "beta": 90.36}, "sites": [["Ba", "4i", 0.3519, 0, 0.2769], ["Sn", "2a", 0, 0, 0], ["Sn", "4i", 0.3654, 0, 0.791], ["Ge", "4i", 0.0714, 0, 0.3965]], "relaxed_in": "r²SCAN", "before_relaxation": {"source": "a calculated one from the Alexandria database", "space_group": "C2/m", "cell": {"a": 13.146, "b": 4.449, "c": 7.676, "beta": 90.13}, "sites": [["Ba", "4i", 0.3537, 0, 0.2823], ["Sn", "2a", 0, 0, 0], ["Sn", "4i", 0.3624, 0, 0.7964], ["Ge", "4i", 0.0724, 0, 0.3929]]}}, "notes_on_the_results": {"notes": ["No moments survive from a start with parallel spins."]}, "run_times": {"relaxation_and_ground_state": ["The learned potential PET-MAD, first guess at the structure, which DFT may not use (7 atoms): 17 s on 4 vCPUs (AMD EPYC).", "r²SCAN single point, 4 runs (7 atoms): from 9 s (144 k-points, light settings) to 33 s (384 k-points) on 4 vCPUs (AMD EPYC), summing to 72 s.", "r²SCAN relaxation (7 atoms, 162 k-points, 7 steps): 12 s on 16 vCPUs (AMD EPYC).", "r²SCAN single point with band energies (7 atoms, 225 k-points, bands at 276 k-points): 12 s on 16 vCPUs (AMD EPYC).", "r²SCAN single point with density of states (7 atoms, 96 k-points, 768-point k-mesh for the density of states): 11 s on 16 vCPUs (AMD EPYC).", "r²SCAN+SOC single point with density of states (7 atoms, 96 k-points, 768-point k-mesh for the density of states): 30 s on 16 vCPUs (AMD EPYC).", "Together these used 23 vCPU-minutes."]}}